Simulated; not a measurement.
{"formula": "ScRh4B4", "space_group": "P4_2/nmc", "property": "Bader charges", "method": {"name": "r²SCAN, with Bader's analysis of the density", "program": "our DFT code", "known_error": "In our tests on over 100 crystals, our DFT code's and VASP's mean charges of an element differed by 0.01 e in the median, and by about 0.3 e at most, in perchlorates, where our DFT code's match a calculation with all the electrons."}, "notes": ["A Bader charge is not an oxidation state: in a salt it's usually smaller, and in an alloy it also counts how the atoms share the space.", "Our own script averages the atoms' charges, and gives any maximum of the density on a bond between two like atoms of a non-metal or metalloid to those atoms.", "Electrons between the atoms, as in an electride, count as an atom's unless the density has a maximum there."], "values": {"mean_charges_e": {"Sc": 1.73, "Rh": -0.36, "B": -0.08}, "mean_basin_volumes_Å3": {"Sc": 10.6, "Rh": 15.0, "B": 7.7}}, "structure": {"origin_choice": 2, "cell": {"a": 5.268, "c": 7.286}, "sites": [["Sc", "2a", 0.75, 0.25, 0.75], ["Rh", "8g", 0.25, 0.5016, 0.6009], ["B", "8g", 0.25, 0.0793, 0.8962]], "relaxed_in": "r²SCAN", "starting_structure": "a calculated one from the Alexandria database"}, "ground_state": {"method": "r²SCAN", "program": "our DFT code", "energy_above_hull_meV_per_atom": 40, "magnetic_order": "none"}, "run_times": {"this_property": ["Our DFT code, r²SCAN single point with Bader charges (18 atoms, 490 k-points): 20 s on 16 vCPUs (Intel Xeon)."]}}